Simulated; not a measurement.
{"formula": "La3SbO3", "space_group": "C2/m", "property": "lattice thermal conductivity", "of": {"temperature_K": 600}, "method": {"name": "the phonons' Boltzmann equation with three-phonon, four-phonon and isotope scattering, and wave-like tunnelling between branches, on forces from r²SCAN", "program": "The DFT code, phono3py 4.13 and FourPhonon 1.3, with our own scripts for the force constants", "known_error": "In our test of r²SCAN near 300 K on 7 crystals with such strongly damped phonons, it was typically a factor of 1.4 from the measured value, and mostly too low."}, "notes": ["The conductivity is a mean over directions, for the perfect lattice as it is at 0 K, whether or not that survives to this temperature.", "The force constants were fitted to the forces in 100 randomly displaced supercells, with Born charges found by perturbation theory with r²SCAN.", "The strongest bonds set the cubic forces' share, which says little of a loosely held atom.", "The carriers' medians are weighted by the heat that each mode carries, and that of the free path needn't be the product of the other two. These medians follow whichever modes still carry the heat, so more scattering can raise them.", "Branches are counted from the lowest at each wavevector.", "The phonons' mesh has 650 wavevectors, and a listed mode's share of the heat is that of all its equivalent wavevectors together. The modes nearest Γ also stand for the longer waves that the mesh misses, so their shares, and those of the lowest frequencies, depend on the mesh.", "Tunnelling between branches is in the conductivity, and is left out of the shares of the heat and of the medians.", "The grains' walls are taken to scatter every phonon. The values by axis within one grain have the bulk crystal's tunnelling.", "An element's sites are numbered in the order in which the structure lists them.", "Wavevectors q are in the reciprocal axes of the conventional cell.", "The values leave out spin–orbit coupling."], "caution": "Some of these results are doubtful; see the notes after them.", "structure": {"cell": {"a": 13.893, "b": 4.123, "c": 12.379, "beta": 118.66}, "sites": [["La", "4i", 0.1192, 0, 0.4442], ["La", "4i", 0.1279, 0, 0.8989], ["La", "4i", 0.3462, 0, 0.7933], ["Sb", "4i", 0.377, 0, 0.317], ["O", "4i", 0.064, 0, 0.2024], ["O", "4i", 0.3104, 0, 0.589], ["O", "4i", 0.3392, 0, 0.9883]], "relaxed_in": "r²SCAN", "starting_structure": "a measured one from the Crystallography Open Database"}, "values": {"conductivity_W_per_m_K": 1.4, "conductivity_by_axis_W_per_m_K": {"a": 1.1, "b": 1.9, "c": 1.1}, "principal_conductivities_W_per_m_K": [1.1, 1.2, 1.9], "isotopically_pure_conductivity_W_per_m_K": 1.4, "conductivity_in_100_nm_grains_W_per_m_K": 1.2, "conductivity_by_axis_within_one_100_nm_grain_W_per_m_K": {"a": 0.95, "b": 1.7, "c": 0.89}, "frequency_below_which_heat_is_carried_in_100_nm_grains_cm-1": {"50%": 52, "90%": 152}, "percent_of_heat_by_the_lowest_three_branches_in_100_nm_grains": 56, "lattice_thermal_diffusivity_mm2_per_s": 0.77, "isochoric_heat_capacity_MJ_per_m3_K": 1.81, "heat_carriers": {"median_free_path_nm": 12, "median_speed_km_per_s": 2.2, "median_lifetime_ps": 5.2, "percent_of_heat_capacity_that_carries_half_the_heat": 0.95}, "frequency_below_which_heat_is_carried_cm-1": {"50%": 45, "90%": 131}, "percent_of_heat_by_frequency_cm-1": {"0 to 25": 19, "25 to 50": 37, "50 to 75": 20, "75 to 100": 10, "100 to 125": 4, "125 to 150": 2, "150 to 175": 2, "175 to 200": 1, "200 to 225": 0, "225 to 250": 0, "over 250": 5}, "percent_of_heat_by_branch": {"1": 21, "2": 20, "3": 21, "4": 7, "5": 4, "6": 4, "7 to 42": 23}, "modes_that_carry_the_most_heat": [{"branch": 3, "at": "q = (0, 1/13, 0)", "equivalent_wavevectors": 2, "frequency_cm-1": 31, "speed_km_per_s": 4.9, "lifetime_ps": 17, "percent_of_heat": 3.2}, {"branch": 3, "at": "q = (1/5, 0, −1/5)", "equivalent_wavevectors": 2, "frequency_cm-1": 27, "speed_km_per_s": 4.4, "lifetime_ps": 20, "percent_of_heat": 2.5}, {"branch": 3, "at": "q = (1/5, 1/13, 0)", "equivalent_wavevectors": 4, "frequency_cm-1": 39, "speed_km_per_s": 4.6, "lifetime_ps": 9.7, "percent_of_heat": 2.5}, {"branch": 1, "at": "q = (1/5, 1/13, −1/5)", "equivalent_wavevectors": 4, "frequency_cm-1": 20, "speed_km_per_s": 2.3, "lifetime_ps": 36, "percent_of_heat": 2.3}, {"branch": 3, "at": "q = (1/5, 1/13, −1/5)", "equivalent_wavevectors": 4, "frequency_cm-1": 40, "speed_km_per_s": 4.5, "lifetime_ps": 8.5, "percent_of_heat": 2.1}, {"branch": 3, "at": "q = (1/5, 0, 0)", "equivalent_wavevectors": 2, "frequency_cm-1": 25, "speed_km_per_s": 4.4, "lifetime_ps": 15, "percent_of_heat": 1.8}, {"branch": 3, "at": "q = (0, 1/13, 1/5)", "equivalent_wavevectors": 4, "frequency_cm-1": 41, "speed_km_per_s": 4.3, "lifetime_ps": 7.8, "percent_of_heat": 1.8}, {"branch": 2, "at": "q = (0, 1/13, 0)", "equivalent_wavevectors": 2, "frequency_cm-1": 16, "speed_km_per_s": 2.5, "lifetime_ps": 32, "percent_of_heat": 1.6}], "heat_capacity_weighted_anharmonic_linewidth_percent_of_frequency": 7.2, "cubic_forces_at_classical_thermal_displacements_percent_of_harmonic": 23, "four_phonon_percent_of_heat_carrying_phonons_scattering": 12, "tunnelling_percent_of_conductivity": 22}, "ground_state": {"method": "r²SCAN", "program": "dft", "energy_above_hull_meV_per_atom": 0, "magnetic_order": "none"}, "notes_on_the_results": {"notes": ["The direction of the lowest principal value lies 1° from c.", "The conductivity would be 12% higher without four-phonon scattering, and unchanged in the relaxation-time approximation.", "Our own correction for the longest sound waves, which phono3py's mesh samples poorly, gives 10% of the conductivity.", "Tunnelling isn't calculated again for the mean values without four-phonon scattering, with one isotope of each element and in grains, but is held at 0.31 W/(m K).", "By the fitted force constants, the lowest optical mode at Γ is 48 cm⁻¹, moving the atoms mostly along a, with 75% of its kinetic energy on La (42% on La3 and 29% on La2) and 22% on Sb; and the lowest mode of the waves that double the cell, at q = (0, 0, 1/2), is 32 cm⁻¹, moving the atoms mostly along a, with 65% of its kinetic energy on La (32% on La1 and 24% on La3) and 28% on Sb. Under 40 cm⁻¹ the fit can be off by tens of cm⁻¹, and can hide a weak instability.", "At 600 K its phonons are strongly damped. Heat then also shifts their frequencies, which is left out, and can change the value by a third or more.", "A separate calculation of its harmonic spectrum, by frozen waves, found no imaginary mode at its own wavevectors.", "The remaining notes are on the crystal's structure and ground state.", "At its size, the gap in r²SCAN is typically 20 to 40% too narrow, by our tests, and can be under half the real one."]}, "run_times": {"this_property": ["Drawing of randomly displaced supercells: 1 s on 4 vCPUs (Intel Xeon).", "r²SCAN single point, 104 runs: from 12 s (42 atoms, 2×2×2 k-mesh) to 64 s (70 atoms, 16 k-points) on 16 vCPUs, summing to 44 min.", "r²SCAN DFPT permittivity and Born charges with their ground state (14 atoms, 80 k-points, 405-point k-mesh for the density and further k-points of its own for the field's response): 2.8 min on 16 vCPUs (AMD EPYC).", "phono3py and FourPhonon, phonon Boltzmann transport with three-phonon scattering and randomly sampled four-phonon processes, after a fit of force constants to given forces (14 atoms, 650 three-phonon q-points): 4.8 min on 16 vCPUs (Intel Xeon).", "Together these used 14 vCPU-hours."]}}